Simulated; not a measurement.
{"formula": "Mg2Au5Ga", "space_group": "I4/mmm", "property": "Bader charges", "method": {"name": "r²SCAN, with Bader's analysis of the density", "program": "our DFT code", "known_error": "In our tests on over 100 crystals, our DFT code's and VASP's mean charges of an element differed by 0.01 e in the median, and by about 0.3 e at most, in perchlorates, where our DFT code's match a calculation with all the electrons."}, "notes": ["Sites are numbered by element in the order of the structure's list, and are given only where an element's atoms differ by 0.05 e or more.", "A Bader charge is not an oxidation state: in a salt it's usually smaller, and in an alloy it also counts how the atoms share the space.", "Our own script averages the atoms' charges, and gives any maximum of the density on a bond between two like atoms of a non-metal or metalloid to those atoms.", "Electrons between the atoms, as in an electride, count as an atom's unless the density has a maximum there.", "The values leave out spin–orbit coupling."], "caution": "The crystal's structure or ground state is in some doubt; see the notes after the results.", "values": {"mean_charges_e": {"Mg": 1.64, "Au": -0.72, "Ga": 0.31}, "charges_of_unlike_sites_e": {"Au1": -0.41, "Au2": -0.8}, "mean_basin_volumes_Å3": {"Mg": 5.6, "Au": 22.2, "Ga": 15.6}}, "structure": {"cell": {"a": 6.022, "c": 7.591}, "sites": [["Mg", "4c", 0, 0.5, 0], ["Au", "2a", 0, 0, 0], ["Au", "8f", 0.25, 0.25, 0.25], ["Ga", "2b", 0, 0, 0.5]], "relaxed_in": "r²SCAN", "starting_structure": "a calculated one from the Alexandria database"}, "ground_state": {"method": "r²SCAN", "program": "our DFT code", "energy_above_hull_meV_per_atom": 64, "magnetic_order": "none"}, "notes_on_the_results": {"notes": ["The remaining notes are on the crystal's structure and ground state.", "Another structure of this formula, one from Alexandria in space group Pbam, lies 30 meV per atom below the crystal."]}, "run_times": {"this_property": ["Our DFT code, r²SCAN single point with Bader charges (8 atoms, 9×9×9 k-mesh): 28 s on 4 vCPUs (Intel Xeon)."]}}